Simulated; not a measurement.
{"series": "Pb adatoms on faces of Ru", "what_changes": "the face", "about": "These values are gathered from the members' own records, and the series may have further members that aren't given here. A pair of members is compared in the methods that have both. The methods disagree on it if two put it in opposite orders, each by more than any stated margin, and it's otherwise too close to tell if one is within that margin. Signs are counted likewise. A percentage is null where the mean size is within the margin. Agreement between methods doesn't show that they're right.", "quantities": [{"quantity": "barrier for hopping, in the easiest direction, in eV", "methods_and_checks": ["Plane-wave PAW in the DFT code. Sites and paths were searched on a learned potential that was corrected to each member's first method, and were converged in every semilocal one, while any hybrid's values are single points. A barrier for hopping is the highest saddle on the lowest route that was found from the adatom's lowest site to a copy of it, less that site's energy. On flat faces, mostly of metals, r²SCAN+rVV10's barriers have a median error of 26% against 87 measurements, which misses our mark of 20%."], "members": [{"member": "Ru(0001)", "note": "Its own record lists a doubt.", "r²SCAN+rVV10": 0.054, "PBEsol": 0.05, "RPBE": 0.034}, {"member": "Ru(10-10)", "note": "Its own record lists a doubt.", "PBEsol": 0.185, "r²SCAN+rVV10": 0.238, "RPBE": 0.172}], "agreement": {"margin": 0.02, "all methods": {"on_each_member's_sign": {"agree": 2, "disagree": 0}, "on_each_pair's_order": {"agree": 1, "disagree": 0}}, "PBEsol against r²SCAN+rVV10": {"on_each_member's_sign": {"agree": 2, "disagree": 0}, "on_each_pair's_order": {"agree": 1, "disagree": 0}, "mean_difference": -0.0285, "mean_absolute_difference_as_percent_of_the_mean_size": 19.5, "mean_absolute_difference_in_changes_between_members_as_percent_of_their_mean_size": 26.6}, "RPBE against r²SCAN+rVV10": {"on_each_member's_sign": {"agree": 2, "disagree": 0}, "on_each_pair's_order": {"agree": 1, "disagree": 0}, "mean_difference": -0.043, "mean_absolute_difference_as_percent_of_the_mean_size": 29.5, "mean_absolute_difference_in_changes_between_members_as_percent_of_their_mean_size": 25.0}}}, {"quantity": "adsorption energy, in eV", "methods_and_checks": ["Plane-wave PAW in the DFT code. Sites and paths were searched on a learned potential that was corrected to each member's first method, and were converged in every semilocal one, while any hybrid's values are single points. An adsorption energy is from the clean slab and the free atom, and is negative where the atom binds. Against 26 measured adsorption energies of metal atoms, nearly all on metals, r²SCAN+rVV10's median error is 26% (0.53 eV; always guessing the measured median gives 15%), and it binds too strongly in 21. That misses our mark of 10%."], "members": [{"member": "Ru(0001)", "note": "Its own record lists a doubt.", "r²SCAN+rVV10": -4.344, "PBEsol": -4.473, "RPBE": -3.585}, {"member": "Ru(10-10)", "note": "Its own record lists a doubt.", "PBEsol": -5.057, "r²SCAN+rVV10": -4.923, "RPBE": -4.071}], "agreement": {"margin": 0.02, "all methods": {"on_each_member's_sign": {"agree": 2, "disagree": 0}, "on_each_pair's_order": {"agree": 1, "disagree": 0}}, "PBEsol against r²SCAN+rVV10": {"on_each_member's_sign": {"agree": 2, "disagree": 0}, "on_each_pair's_order": {"agree": 1, "disagree": 0}, "mean_difference": -0.131, "mean_absolute_difference_as_percent_of_the_mean_size": 2.8, "mean_absolute_difference_in_changes_between_members_as_percent_of_their_mean_size": 0.9}, "RPBE against r²SCAN+rVV10": {"on_each_member's_sign": {"agree": 2, "disagree": 0}, "on_each_pair's_order": {"agree": 1, "disagree": 0}, "mean_difference": 0.806, "mean_absolute_difference_as_percent_of_the_mean_size": 17.4, "mean_absolute_difference_in_changes_between_members_as_percent_of_their_mean_size": 16.1}}}]}